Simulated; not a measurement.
{"formula": "La3Ir4Si4", "space_group": "Immm", "property": "Mössbauer parameters", "of": {"nucleus": "193Ir"}, "method": {"name": "r²SCAN", "program": "dft", "known_error": "These runs use's own PAW data, which differ from the ground state's."}, "notes": ["Spin–orbit coupling is left out, which can move the gradients at and beside Ir. In our tests it moved some heavy elements' by next to nothing, and Bi's in Bi₂Se₃ by over half."], "structure": {"cell": {"a": 4.14, "b": 4.207, "c": 24.754}, "sites": [["La", "2a", 0, 0, 0], ["La", "4j", 0.5, 0, 0.1442], ["Ir", "4i", 0, 0, 0.2494], ["Ir", "4j", 0.5, 0, 0.3995], ["Si", "4i", 0, 0, 0.4512], ["Si", "4j", 0.5, 0, 0.3006]], "relaxed_in": "r²SCAN", "starting_structure": "a calculated one, made by putting other elements into a structure from the Materials Project or the Crystallography Open Database and relaxing it with the learned potential PET-OMat"}, "values": {"sites": {"Ir1": {"isomer_shift_mm_per_s": 0.08, "quadrupole_splitting_mm_per_s": 1.77, "Vzz_1e21_V_per_m2": 11.5, "asymmetry": 0.07, "Vzz_axis": "along c"}, "Ir2": {"isomer_shift_mm_per_s": 1.26, "quadrupole_splitting_mm_per_s": 6.99, "Vzz_1e21_V_per_m2": 45.0, "asymmetry": 0.22, "Vzz_axis": "along b"}}, "mean_isomer_shift_mm_per_s": 0.67}, "ground_state": {"method": "r²SCAN", "program": "dft", "energy_above_hull_meV_per_atom": 31, "magnetic_order": "none"}, "notes_on_the_results": {"notes": ["The parameters are for atoms at rest. Velocities are for the γ ray of 73 keV. The splitting has the sign of eQVzz, for the ground level's tabulated quadrupole moment Q of +751 mb (Stone, IAEA, INDC(NDS)-0833, 2021). A site's number counts its element's sites in the structure's order.", "By Löwdin's projections in the DFT code, Ir1's d orbitals hold 8.08 electrons, and dxy + dx²−y² − (dxz + dyz)/2 − dz² is −0.22, with z along the axis of Vzz; Ir2's d orbitals hold 8.15 electrons, and dxy + dx²−y² − (dxz + dyz)/2 − dz² is −0.17, with z along the axis of Vzz. These counts move charge from anions to cations, so they compare only between sites with like neighbours, and to about 0.03 electron. A positive imbalance makes Vzz more positive, but uneven p orbitals, which aren't counted, often outweigh it.", "The isomer shift is against Ir metal, from the density at the nucleus by a straight line that is fitted to the measured shifts of 7 sites. So few sites make the known error itself unsure, and five of them are complex ions, which we calculated in salts of our own choice."]}, "run_times": {"this_property": ["r²SCAN single point with electric field gradients (11 atoms, 880 k-points): 98 s on 4 vCPUs (Intel Xeon).", "r²SCAN single point with electric field gradients on a coarser k-mesh as a check (11 atoms, 400 k-points): 50 s on 4 vCPUs (Intel Xeon).", "r²SCAN single point (11 atoms, 400 k-points): 40 s on 4 vCPUs (AMD EPYC).", "Together these used 13 vCPU-minutes."]}}